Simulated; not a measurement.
{"formula": "Ca2P2Se6", "space_group": "P2_1/c", "property": "lattice thermal conductivity", "of": {"temperature_K": 300}, "method": {"name": "the phonons' Boltzmann equation with three-phonon, four-phonon and isotope scattering, and wave-like tunnelling between branches, on forces from r²SCAN", "program": "The DFT code, phono3py 4.13 and FourPhonon 1.3, with our own scripts for the force constants", "known_error": "In our test of r²SCAN near 300 K on 44 crystals that are bonded in three dimensions, it lay typically 13% above single crystals' measured values and 50% above polycrystals', and one in ten was off by a factor of 2."}, "notes": ["The conductivity is a mean over directions, for the perfect lattice as it is at 0 K, whether or not that survives to this temperature.", "The force constants were fitted to the forces in 70 randomly displaced supercells, with Born charges found by perturbation theory with r²SCAN.", "The strongest bonds set the cubic forces' share, which says little of a loosely held atom.", "The carriers' medians are weighted by the heat that each mode carries, and that of the free path needn't be the product of the other two. These medians follow whichever modes still carry the heat, so more scattering can raise them.", "Branches are counted from the lowest at each wavevector.", "The phonons' mesh has 315 wavevectors, and a listed mode's share of the heat is that of all its equivalent wavevectors together. The modes nearest Γ also stand for the longer waves that the mesh misses, so their shares, and those of the lowest frequencies, depend on the mesh.", "Tunnelling between branches is in the conductivity, and is left out of the shares of the heat and of the medians.", "An element's sites are numbered in the order in which the structure lists them.", "Wavevectors q are in the reciprocal axes of the conventional cell.", "The remaining notes are on the crystal's structure and ground state.", "The gap in r²SCAN is typically 20 to 30% too narrow, by our tests."], "caution": "The crystal's structure or ground state is in some doubt; see the notes after the results.", "values": {"conductivity_W_per_m_K": 0.92, "conductivity_by_axis_W_per_m_K": {"a": 0.95, "b": 0.99, "c": 0.9}, "principal_conductivities_W_per_m_K": [0.79, 0.96, 0.99], "isotopically_pure_conductivity_W_per_m_K": 0.92, "conductivity_in_100_nm_grains_W_per_m_K": 0.74, "conductivity_by_axis_within_one_100_nm_grain_W_per_m_K": {"a": 0.76, "b": 0.81, "c": 0.74}, "frequency_below_which_heat_is_carried_in_100_nm_grains_cm-1": {"50%": 35, "90%": 110}, "percent_of_heat_by_the_lowest_three_branches_in_100_nm_grains": 69, "lattice_thermal_diffusivity_mm2_per_s": 0.61, "isochoric_heat_capacity_MJ_per_m3_K": 1.5, "heat_carriers": {"median_free_path_nm": 19, "median_speed_km_per_s": 2.0, "median_lifetime_ps": 8.8, "percent_of_heat_capacity_that_carries_half_the_heat": 0.54}, "frequency_below_which_heat_is_carried_cm-1": {"50%": 31, "90%": 97}, "percent_of_heat_by_frequency_cm-1": {"0 to 20": 24, "20 to 40": 44, "40 to 60": 14, "60 to 80": 5, "80 to 100": 4, "100 to 120": 2, "120 to 140": 2, "140 to 160": 2, "over 160": 3}, "percent_of_heat_by_branch": {"1": 27, "2": 24, "3": 24, "4": 4, "5": 1, "6": 1, "7 to 60": 18}, "modes_that_carry_the_most_heat": [{"branch": 3, "at": "q = (0, 1/7, 0)", "equivalent_wavevectors": 2, "frequency_cm-1": 23, "speed_km_per_s": 3.5, "lifetime_ps": 25, "percent_of_heat": 4.1}, {"branch": 3, "at": "q = (1/9, 1/7, 0)", "equivalent_wavevectors": 4, "frequency_cm-1": 34, "speed_km_per_s": 3.5, "lifetime_ps": 12, "percent_of_heat": 3.1}, {"branch": 3, "at": "q = (1/9, 0, −1/5)", "equivalent_wavevectors": 2, "frequency_cm-1": 24, "speed_km_per_s": 3.6, "lifetime_ps": 19, "percent_of_heat": 3.0}, {"branch": 1, "at": "q = (0, 1/7, 0)", "equivalent_wavevectors": 2, "frequency_cm-1": 14, "speed_km_per_s": 2.1, "lifetime_ps": 37, "percent_of_heat": 2.2}, {"branch": 3, "at": "q = (1/9, 0, 0)", "equivalent_wavevectors": 2, "frequency_cm-1": 24, "speed_km_per_s": 3.6, "lifetime_ps": 14, "percent_of_heat": 2.2}, {"branch": 2, "at": "q = (1/9, 0, 0)", "equivalent_wavevectors": 2, "frequency_cm-1": 15, "speed_km_per_s": 2.2, "lifetime_ps": 35, "percent_of_heat": 2.2}, {"branch": 2, "at": "q = (1/9, 1/7, −1/5)", "equivalent_wavevectors": 4, "frequency_cm-1": 19, "speed_km_per_s": 2.1, "lifetime_ps": 22, "percent_of_heat": 2.2}, {"branch": 1, "at": "q = (1/9, 0, 0)", "equivalent_wavevectors": 2, "frequency_cm-1": 13, "speed_km_per_s": 2.0, "lifetime_ps": 40, "percent_of_heat": 2.1}], "heat_capacity_weighted_anharmonic_linewidth_percent_of_frequency": 3.1, "cubic_forces_at_classical_thermal_displacements_percent_of_harmonic": 18, "four_phonon_percent_of_heat_carrying_phonons_scattering": 13, "tunnelling_percent_of_conductivity": 19}, "structure": {"cell": {"a": 6.897, "b": 7.575, "c": 11.697, "beta": 124.04}, "sites": [["Ca", "4e", 0.2145, 0.1154, 0.2529], ["P", "4e", 0.1289, 0.6064, 0.0636], ["Se", "4e", 0.0947, 0.1898, 0.9352], ["Se", "4e", 0.2737, 0.7011, 0.9493], ["Se", "4e", 0.3877, 0.0127, 0.7631]], "relaxed_in": "r²SCAN", "starting_structure": "a measured one from the Crystallography Open Database"}, "ground_state": {"method": "r²SCAN", "program": "dft", "energy_above_hull_meV_per_atom": 0, "magnetic_order": "none"}, "notes_on_the_results": {"notes": ["The direction of the lowest principal value lies 18° from the normal to a and b.", "The conductivity would be 14% higher without four-phonon scattering, and unchanged in the relaxation-time approximation.", "Our own correction for the longest sound waves, which phono3py's mesh samples poorly, gives 15% of the conductivity.", "The grains' walls are taken to scatter every phonon. The conductivity in grains includes 0.17 W/(m K) of tunnelling, which was calculated again with the walls' scattering added to the modes' widths. The values by axis within one grain include tunnelling.", "Tunnelling isn't calculated again for the mean values without four-phonon scattering and with one isotope of each element, but is held at 0.17 W/(m K).", "By the fitted force constants, the lowest optical mode at Γ is 41 cm⁻¹, with 79% of its kinetic energy on Se (38% on Se2 and 38% on Se1) and 17% on Ca; and the lowest mode of the waves that double the cell, at q = (0, 0, 1/2), is 34 cm⁻¹, moving the atoms mostly along a, with 77% of its kinetic energy on Se (29% on Se1 and 28% on Se2) and 14% on Ca. Under 40 cm⁻¹ the fit can be off by tens of cm⁻¹, and can hide a weak instability. A mode can be low because its atoms are heavy, so these shares needn't show which atom is held most loosely.", "A separate calculation of its harmonic spectrum, by frozen waves, found no imaginary mode at its own wavevectors.", "The remaining notes are on the crystal's structure and ground state.", "Learned potentials relaxed some other structures of this formula and put them higher, and DFT didn't calculate them, so one may still be lower."]}, "run_times": {"this_property": ["Drawing of randomly displaced supercells: 2 s on 4 vCPUs (AMD EPYC).", "r²SCAN single point, 74 runs: from 15 s (60 atoms, 4 k-points) to 68 s (100 atoms, 9 k-points) on 16 vCPUs (AMD EPYC), summing to 38 min.", "r²SCAN DFPT permittivity and Born charges with their ground state (20 atoms, 36 k-points, further k-points of its own for the field's response): 62 s on 16 vCPUs (AMD EPYC).", "phono3py and FourPhonon, phonon Boltzmann transport with three-phonon scattering and randomly sampled four-phonon processes, after a fit of force constants to given forces (20 atoms, 315 three-phonon q-points): 5.3 min on 16 vCPUs (AMD EPYC).", "Together these used 12 vCPU-hours."]}}